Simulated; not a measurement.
{"formula": "LaScO3", "space_group": "Pnma", "property": "core-level binding energy in X-ray photoemission", "of": {"line": "La 3d5/2"}, "method": {"name": "HSE06 without the valence electrons' spin–orbit coupling, with a core electron taken out of one atom in a supercell of 80 atoms, and the valence electrons relaxed (ΔSCF)", "program": "dft", "known_error": "In our tests without moments, this calculation in HSE06 put 15 measured lines of elements past Ti too low by 0.4 to 2.8 eV, so only differences between one element's crystals should be set against measurements."}, "notes": ["The hole leaves the supercell charged. The DFT code adds 0.44 eV for its periodic images, with the electrons' permittivity of 4.5 to 4.7 that it gives in r²SCAN.", "Counted from the valence band's top, an energy tells as much of that top as of the atom's charge, and a spectrum that is counted from the Fermi level would lie higher.", "A real line of La is often split, since a hole can change the filling of the f shell or couple to it, and this gives only one energy for it.", "The energies are the calculation's own, with no measured line to set their scale. In the supercell, the DFT code's search for a lower state of the electrons was off. Satellites, vibrations and surfaces are left out.", "The remaining notes are on the crystal's structure and ground state.", "The gap in r²SCAN is typically 20 to 30% too narrow, by our tests."], "structure": {"cell": {"a": 5.796, "b": 8.097, "c": 5.678}, "sites": [["La", "4c", 0.0438, 0.25, 0.4891], ["Sc", "4a", 0, 0, 0], ["O", "4c", 0.4679, 0.25, 0.598], ["O", "8d", 0.2042, 0.5522, 0.7043]], "relaxed_in": "r²SCAN", "starting_structure": "a measured one from the Crystallography Open Database"}, "values": {"binding_energy_from_the_valence_band_top_eV": 827.03, "counted_from": "the valence band's top"}, "ground_state": {"method": "r²SCAN", "program": "dft", "energy_above_hull_meV_per_atom": 0, "magnetic_order": "none"}, "notes_on_the_results": {"notes": ["The same calculation in plain r²SCAN gives 829.34 eV. Part of that difference is the core's own, and alike in all of the element's crystals."]}, "run_times": {"this_property": ["HSE06 single point (20 atoms, 16 k-points): 17 s on 16 vCPUs (AMD EPYC).", "r²SCAN DFPT permittivity and Born charges with their ground state (20 atoms, 36 k-points, further k-points of its own for the field's response): 14 s on 16 vCPUs (AMD EPYC).", "pydefect, image-charge correction: 2 s on 4 vCPUs (AMD EPYC).", "HSE06 ΔSCF core-level binding energy from a ground state and a spin-polarised core-hole run (80 atoms, 4 k-points): 53 min on 32 vCPUs (AMD EPYC).", "r²SCAN single point (20 atoms, 16 k-points): 6 s on 4 vCPUs (AMD EPYC).", "r²SCAN ΔSCF core-level binding energy from a ground state and a spin-polarised core-hole run (80 atoms, 4 k-points): 2.0 min on 16 vCPUs (AMD EPYC).", "Together these used 29 vCPU-hours."]}}